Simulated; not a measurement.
{"formula": "Th2Se5", "space_group": "Pbcn", "property": "point defect", "of": {"defect": "Th vacancy"}, "method": {"name": "HSE06 supercell at one k-point, with the atoms held where r²SCAN left them after a search in PBEsol, and corrected for its size", "program": "VASP 6.6.1, with our DFT code for the band gap and the permittivities, and pydefect 0.10.1 for the correction"}, "notes": ["Charges from +2 to −4 were calculated, in a supercell of 56 atoms whose images lie 11.4 Å apart. There, at one mean-value k-point, away from Γ, VASP relaxed 17 defect structures with PBEsol, and then, with r²SCAN, the best at each charge that the defect held. A relaxation stops, often at its first step in the second functional, once it is predicted to gain under 4 meV more in the first or 8 meV in the second, and that gain is counted. One that runs out of steps may have up to 50 meV left. The size correction (after Kumagai and Oba) uses a static permittivity of 19 to 90 by axis."], "caution": "Some of these results are doubtful; see the notes after them.", "structure": {"cell": {"a": 8.029, "b": 10.722, "c": 8.041}, "sites": [["Th", "8d", 0.262, 0.1471, -0.0129], ["Se", "4c", 0, 0.7496, 0.25], ["Se", "8d", 0.11, 0.1021, 0.3596], ["Se", "8d", 0.1325, 0.3927, 0.1162]], "relaxed_in": "r²SCAN", "starting_structure": "a measured one from the Crystallography Open Database"}, "values": {"host_band_gap_eV": 1.36}, "ground_state": {"method": "r²SCAN", "program": "our DFT code", "energy_above_hull_meV_per_atom": 0, "magnetic_order": "none"}, "notes_on_the_results": {"notes": ["VASP then ran HSE06 on two of the defect's structures and on the perfect cell, with the atoms held. Those are the states that were stable in r²SCAN or might become so, and the hybrid hasn't tested any other charge. The valence-band top is the perfect cell's highest level, moved by r²SCAN's step from its k-point to the true top, and the gap of 1.4 eV is HSE06's by our DFT code. These values leave out spin–orbit coupling, which narrows the ground state's gap by 0.03 eV.", "As the Fermi level rises through the gap, the defect's charge seems to go from 0 to −1, then −2, then −4. (0/−1) isn't settled: at a charge of 0, a further hole may well be held like the one before it, but this method can't show by how much. (−1/−2) isn't settled: at a charge of −1, its hole might trap itself in so polar a crystal, and no distortion that would trap it was calculated. (−2/−4) isn't settled: at a charge of −3, its hole might trap itself in so polar a crystal, and no distortion that would trap it was calculated. Whatever that state's energy, the charges −2 and −4 cross 0.11 eV above the valence-band top and 1.25 eV below the conduction-band bottom. The charge of −2 may not be stable at all, since the state at a charge of −3 may lie lower. It isn't known whether the defect can turn positive.", "Counting from the valence-band top, the study from r²SCAN's energies, in the same gap, has (0/−1) not settled; (−1/−2) not settled; (−2/−3) not settled; (−3/−4) not settled. Not all of that study's levels are settled.", "At a charge of −2, its 10 nearest Se (at first 3.02 to 3.27 Å away) move by up to 0.4 Å outwards and 0.1 Å inwards, and two Se have formed a bond of 2.43 Å. At a charge of −4, its 10 nearest Se (at first 3.02 to 3.27 Å away) move by under 0.05 Å on average.", "Much of the conduction-band bottom lies on Th, whose 5f levels r²SCAN misplaces, so the defect's levels are less sure than usual.", "The study in r²SCAN has these doubts, which the hybrid hasn't tested. Two or more of the vacancy's holes can bond the anions around it in many ways, and the search began from few of those. In our tests on cations' vacancies a wider one lowered some states by over 1 eV, and changed the stable charges of 25 of 38, mostly by adding a positive one low in the gap. So at the charges that hold that many holes the energy may be too high, and a stable charge or a level may be missing or wrong.", "The remaining notes are on the crystal's structure and ground state.", "At its size, the gap in r²SCAN is typically 20 to 40% too narrow, by our tests, and can be under half the real one."], "on_the_method": {"known_error": "This sort of defect wasn't checked systematically, but donors' levels deeper than 0.1 eV were 0.3 eV from measured ones on average, and anion vacancies' 0.5 eV."}}, "run_times": {"this_property": ["Our DFT code, r²SCAN single point (28 atoms, 3×3×3 k-mesh): 20 s on 4 vCPUs (Intel Xeon).", "Our DFT code, r²SCAN single point (28 atoms, 72 k-points): 17 s on 16 vCPUs (AMD EPYC).", "Our DFT code, HSE06 single point with band energies (28 atoms, 24 k-points, bands at 4 k-points): 80 min on 32 vCPUs (Intel Xeon).", "Our DFT code, r²SCAN single point with band energies (28 atoms, 36 k-points, bands at 4 k-points): 14 s on 16 vCPUs (AMD EPYC).", "Our DFT code, r²SCAN DFPT Γ-point phonons, permittivity and Born charges with their ground state (28 atoms, 36 k-points, 800-point k-mesh for the field's response in a reduced basis): 44 min on 32 vCPUs (Intel Xeon).", "pydefect, finite-size charge corrections, 23 runs: 2 to 3 s each on 4 vCPUs, summing to 54 s.", "Its runs, timed or not, include those on the perfect crystal, and the semilocal search for the defect's structures."]}}